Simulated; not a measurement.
{"formula": "RbK2TbV2O8", "space_group": "P-3m1", "property": "lattice thermal conductivity", "of": {"temperature_K": 300}, "method": {"name": "harmonic phonons by finite displacements in r²SCAN", "program": "Our DFT code for the forces and phonopy 4.13 for the interpolation, with our own scripts for the force constants and sums", "known_error": "In our tests of r²SCAN, 11 of 136 crystals with a measured structure had an imaginary mode, and in 7 crystals whose lowest mode was at 20i to 73i cm⁻¹, VASP's lay within 9 cm⁻¹ of it."}, "notes": ["Our tests of these vibrations against measurement had no crystal with a partly filled 4f shell in the core.", "The remaining notes are on the crystal's structure and ground state.", "Tb is calculated as trivalent, with its 4f electrons held in the core, so their moment and levels are left out. Its PAW file is pslibrary's, regenerated with an added f projector that was set by agreement with VASP.", "Tb's filled 4f level can really lie above the anions' bands, and narrow the gap greatly.", "The gap in r²SCAN is usually too narrow, unless a real 4f level lies inside it."], "caution": "Some of these results are doubtful; see the notes after them.", "values": {"conductivity_W_per_m_K": null}, "structure": {"cell": {"a": 5.954, "c": 7.637}, "sites": [["Rb", "1a", 0, 0, 0], ["K", "2d", "1/3", "2/3", 0.3112], ["Tb", "1b", 0, 0, 0.5], ["V", "2d", "1/3", "2/3", 0.7561], ["O", "2d", "1/3", "2/3", 0.9719], ["O", "6i", 0.176, 0.824, 0.6759]], "relaxed_in": "r²SCAN", "starting_structure": "a measured one from the Crystallography Open Database"}, "ground_state": {"method": "r²SCAN", "program": "our DFT code", "energy_above_hull_meV_per_atom": 0, "magnetic_order_without_4f_moments": "none"}, "notes_on_the_results": {"notes": ["No conductivity was calculated, since the Boltzmann equation needs every phonon to be real.", "There are imaginary modes at 1 of the 4 wavevectors that were calculated. The lowest calculated mode is 33i cm⁻¹ at A. It has 53% of its kinetic energy on O and 39% on Rb. So the crystal would distort at 0 K, unless zero-point motion prevents it. Heat can make such a structure stable, which harmonic phonons can't show."]}, "run_times": {"this_property": ["Our DFT code, r²SCAN single point, 15 runs (14 atoms, 4×4×4 k-mesh): 12 to 26 s each on 4 vCPUs (AMD EPYC), summing to 4.8 min.", "Our DFT code, r²SCAN single point, 34 runs (28 atoms, 32 k-points): 13 to 19 s each on 16 vCPUs (AMD EPYC), summing to 8.7 min.", "Our DFT code, r²SCAN DFPT permittivity and Born charges with their ground state (14 atoms, 48 k-points): 41 s on 16 vCPUs (AMD EPYC).", "phonopy, phonon spectrum and thermal properties from given force constants (14 atoms): 4 s on 4 vCPUs (AMD EPYC).", "phonopy, phonon density of states from given force constants (14 atoms): 2 s on 4 vCPUs (AMD EPYC).", "Together these used 2.8 vCPU-hours."]}}